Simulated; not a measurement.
{"formula": "Mg2B2O5", "space_group": "P-1", "property": "point defect", "of": {"defect": "Si on B's site", "site": ["B", "2i", 0.1995, 0.6817, 0.3569]}, "method": {"name": "DD-RSH-CAM supercell at one k-point, with the atoms held where r²SCAN left them after a search in PBEsol, and corrected for its size", "program": "VASP 6.6.1, with our DFT code for the band gap and the permittivities, and pydefect 0.10.1 for the correction", "known_error": "Seventeen donors' levels were 0.19 eV from measured ones on average, but the six deeper than 0.1 eV were 0.4 off and the worst 1.7."}, "notes": ["Charges from +1 to −1 were calculated, in a supercell of 108 atoms whose images lie 10.3 Å apart. There, at one mean-value k-point, away from Γ, VASP relaxed eleven defect structures with PBEsol, and then, with r²SCAN, the best at each charge that the defect held. A relaxation stops, often at its first step in the second functional, once it is predicted to gain under 4 meV more in the first or 8 meV in the second, and that gain is counted. One that runs out of steps may have up to 50 meV left. The size correction (after Kumagai and Oba) uses a static permittivity of 6.2 to 7.3 by axis. Of two sites it is on the one that is lowest at a charge of +1, by 0.02 eV in PBEsol. Its other charges were started only there, and on another site its levels may differ.", "Only the nearest neighbours are listed, so longer bonds may be left out.", "In our tests on nine oxides of Zn, Cd or main-group metals, DD-RSH-CAM's gap was always wider than the measured one, by 0.7 eV on average. So this gap may be too wide, and levels may lie nearer one edge or both than is given.", "The remaining notes are on the crystal's structure and ground state.", "The gap in r²SCAN is typically 20 to 30% too narrow, by our tests."], "caution": "Some of these results are doubtful; see the notes after them.", "values": {"host_band_gap_eV": 9.71, "stable_charges": [1, -1], "transition_levels": [{"charges": "+1/-1", "above_valence_band_eV": 6.48, "below_conduction_band_eV": 3.23}]}, "structure": {"cell": {"a": 3.111, "b": 6.162, "c": 9.202, "alpha": 104.43, "beta": 90.26, "gamma": 92.08}, "sites": [["Mg", "2i", 0.2313, 0.2098, 0.3543], ["Mg", "2i", 0.2657, 0.6271, 0.8973], ["B", "2i", 0.1644, 0.1205, 0.8308], ["B", "2i", 0.1995, 0.6817, 0.3569], ["O", "2i", 0.0632, 0.8618, 0.3001], ["O", "2i", 0.2357, 0.3042, 0.9466], ["O", "2i", 0.2416, 0.4775, 0.2583], ["O", "2i", 0.2708, 0.7249, 0.5053], ["O", "2i", 0.2771, 0.9069, 0.8197]], "relaxed_in": "r²SCAN", "starting_structure": "a measured one from the Crystallography Open Database"}, "ground_state": {"method": "r²SCAN", "program": "our DFT code", "energy_above_hull_meV_per_atom": 0, "magnetic_order": "none"}, "notes_on_the_results": {"notes": ["VASP then ran DD-RSH-CAM on three of the defect's structures and on the perfect cell, with the atoms held. Those are the states that were stable in r²SCAN or might become so, and the hybrid hasn't tested any other charge. The valence-band top is the perfect cell's highest level, moved by r²SCAN's step from its k-point to the true top, and the gap of 9.7 eV is DD-RSH-CAM's by our DFT code. DD-RSH-CAM's share of exact exchange falls from 100% at short range to 37% at long range, which is the inverse of the crystal's electronic permittivity, and is half way between at 0.3 Å.", "As the Fermi level rises through the gap, the defect's charge goes from +1 to −1. (+1/−1) lies 6.48 eV above the valence-band top and 3.23 eV below the conduction-band bottom. It takes more than one electron at once (negative U), and there the charge 0 lies 0.65 eV higher.", "Counting from the valence-band top, the study from r²SCAN's energies, in HSE06's gap of 7.2 eV, has (+1/−1) at 4.48 eV. That puts (+1/−1) 2.70 eV below HSE06's conduction-band bottom.", "At a charge of +1, it has 4 O at 1.55 to 1.70 Å, where B had 3 O at 1.34 to 1.42 Å, and lies 0.4 Å off the site, and one O atom has moved 1.1 Å towards the defect's site. At a charge of −1, it has 3 O at 1.60 to 1.69 Å, where B had 3 O at 1.34 to 1.42 Å, and lies 0.6 Å off the site.", "At a charge of −1, DD-RSH-CAM leaves a force of 0.8 eV/Å, net of any in the perfect cell, on an atom, so that state might gain up to some tenths of an eV by relaxing."]}, "run_times": {"this_property": ["Our DFT code, r²SCAN DFPT permittivity and Born charges with their ground state (18 atoms, 60 k-points, further k-points of its own for the field's response): 15 s on 16 vCPUs (AMD EPYC).", "Our DFT code, RPA@r²SCAN dielectric matrix at one q-point with its ground state (18 atoms, 4 k-points, 712 empty bands, 150 eV screening cutoff): 13 s on 16 vCPUs (AMD EPYC).", "Our DFT code, DD-RSH-CAM single point (18 atoms, 30 k-points): 37 s on 16 vCPUs (AMD EPYC).", "Our DFT code, DD-RSH-CAM's screened stand-in single point with band energies (18 atoms, 30 k-points, bands at 1 k-point): 58 s on 16 vCPUs (AMD EPYC).", "Our DFT code, r²SCAN single point (18 atoms, 60 k-points): 12 s on 4 vCPUs (AMD EPYC).", "Our DFT code, HSE06 single point with band energies (18 atoms, 30 k-points, bands at 1 k-point): 47 s on 16 vCPUs (AMD EPYC).", "Our DFT code, r²SCAN single point with band energies (18 atoms, 120 k-points, bands at 4 k-points): 9 s on 16 vCPUs (AMD EPYC).", "Our DFT code, r²SCAN DFPT Γ-point phonons, permittivity and Born charges with their ground state (18 atoms, 60 k-points, further k-points of its own for the field's response): 32 s on 16 vCPUs (AMD EPYC).", "pydefect, finite-size charge corrections, 11 runs: 2 to 4 s each on 4 vCPUs (AMD EPYC), summing to 32 s.", "Its runs, timed or not, include those on the perfect crystal, and the semilocal search for the defect's structures."]}}